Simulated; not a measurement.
{"formula": "Ac3RuO8", "space_group": "C2/m", "property": "Mössbauer parameters", "of": {"nucleus": "99Ru"}, "method": {"name": "r²SCAN", "program": "dft", "known_error": "In our tests its isomer shifts missed 11 measured ones by 0.06 mm/s on average, of a range of 1.9."}, "notes": ["The parameters are for atoms at rest. Velocities are for the γ ray of 89.4 keV. The coupling is eQVzz, for the excited level's tabulated quadrupole moment Q of +231 mb (Stone, IAEA, INDC(NDS)-0833, 2021).", "The hyperfine field rests on the calculated magnetic order, leaves out its orbital and dipolar parts, which can be as large, and isn't given as a value. In our tests on two oxides, with parallel spins, it was 0.9 and 2.9 times the measured one.", "The isomer shift is against Ru metal, from the density at the nucleus by a straight line that is fitted to the measured shifts of 11 sites. Four of those are complex ions, which we calculated in salts of our own choice. We haven't compared this nucleus's calculated couplings with measured ones.", "The gradients are those of the magnetic state, whose order, uneven filling of the orbitals or slight distortion can give a site a gradient or an asymmetry that the structure's symmetry forbids.", "The gradient at Ru depends on how its open d shell is filled, which spin–orbit coupling, left out here, can change. In our tests on four salts of Fe with nearly degenerate d orbitals, the splittings were mostly 1.6 to 3 times too large.", "The remaining notes are on the crystal's structure and ground state.", "The magnetic orders were compared without spin–orbit coupling, which is strong on Ru, and can change which is lowest.", "r²SCAN can choose the wrong magnetic order, or give one to a crystal that really has none."], "caution": "The crystal's structure or ground state is in some doubt; see the notes after the results.", "values": {"sites": {"Ru": {"isomer_shift_mm_per_s": 0.51, "quadrupole_coupling_mm_per_s": 1.12, "Vzz_1e21_V_per_m2": 14.4, "asymmetry": 0.01, "Vzz_axis": "along a (towards a neighbouring O)", "contact_hyperfine_field_T": null}}}, "structure": {"cell": {"a": 12.995, "b": 8.928, "c": 6.232, "beta": 92.65}, "sites": [["Ac", "4i", 0.1076, 0, 0.2763], ["Ac", "8j", 0.122, 0.2693, 0.769], ["Ru", "4i", 0.3259, 0, 0.747], ["O", "4g", 0, 0.1574, 0], ["O", "4h", 0, 0.1706, 0.5], ["O", "4i", 0.1699, 0, 0.6909], ["O", "4i", 0.2844, 0, 0.0308], ["O", "4i", 0.3164, 0, 0.4463], ["O", "4i", 0.4627, 0, 0.7773], ["O", "8j", 0.1838, 0.2868, 0.2429]], "relaxed_in": "r²SCAN", "starting_structure": "a guess, made by putting other elements into another crystal's structure, and relaxing or resizing it with learned potentials"}, "ground_state": {"method": "r²SCAN", "program": "dft", "energy_above_hull_meV_per_atom": 29, "magnetic_order": "antiferromagnetic"}, "notes_on_the_results": {"notes": ["At Ru the calculation gives a contact hyperfine field of size 16.4 T.", "By Löwdin's projections, Ru's d orbitals hold 5.85 electrons, and dxy + dx²−y² − (dxz + dyz)/2 − dz² is +0.30, with z along the axis of Vzz. These counts move charge from anions to cations, so they compare only between sites with like neighbours, and to about 0.03 electron. A positive imbalance makes Vzz more positive, but uneven p orbitals, which aren't counted, often outweigh it.", "The remaining notes are on the crystal's structure and ground state.", "Without a U, the gap in r²SCAN of a compound with moments on an open d shell can be several times too narrow."]}, "run_times": {"this_property": ["r²SCAN single point with electric field gradients (24 atoms, 120 k-points, spin-polarised): 2.4 min on 16 vCPUs (Intel Xeon).", "r²SCAN single point (24 atoms, 120 k-points, spin-polarised): 5.4 min on 16 vCPUs (Intel Xeon).", "Together these used 2.1 vCPU-hours."]}}